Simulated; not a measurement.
{"material": "amorphous MgO on InGaSb₂", "family": "amorphous insulators on silicon, germanium and other cubic channels", "design": {"channel": "InGaSb2", "host": "Mg", "guest": null, "share": 0.5, "nitrogen": 0}, "what": "band alignment of amorphous MgO and InGaSb₂(001), as the mean of 10 stacks", "method": "A stack is periodic, with two abrupt interfaces on InGaSb₂(001), and has no native oxide, interlayer, hydrogen or fixed charge. Both of the channel's faces end in Ga and In. The insulator has just enough extra anions to take the electrons of the faces' cut bonds. The channel is an unstrained, ordered cell of eight atoms, and not a random alloy. The insulator was melted and quenched between the faces by the learned potential PET-MAD, with every mass set to 25 u, under restraints that keep the channel whole, its back bonds free of anions, the anions apart and the film unpolarised. Then r²SCAN relaxed it for up to about eight steps at one k-point, with the channel's inner planes held, and lined up the two sides by the potentials at their atoms. The insulator's edges are medians over 6 cells of the glass alone, which PET-MAD quenched and r²SCAN relaxed. They are from PBE0 with 1/ε∞ of exact exchange, in one snapshot of PET-MAD's zero-point and 300 K vibrations. The channel's edges are HSE06's at r²SCAN's lattice, with the valence edge raised as spin–orbit coupling raises r²SCAN's. The code is our DFT code, but for the channel's lattice and spin–orbit shift and the glass's ε∞, which are VASP's. The optical permittivity is from r²SCAN in VASP.", "check_against_measurements": {"summary": "This method failed its check, against internal photoemission from one group on 12 channels and photoemission from seven groups on silicon. Between channels, a change in the insulator's conduction edge over the channel's valence edge was 0.68 eV off (root mean square), where 0.5 was allowed and predicting no change gives 0.70. A change of insulator was 0.69 eV off for electrons, against 0.64, and 0.87 for holes, against 0.92. Without silica, both were about twice as far off as predicting no change. Against internal photoemission, the conduction edges of insulators other than silica lay 0.5 eV too low on silicon, on average, and 0.5 eV too high on germanium. Barriers for holes were 0.7 eV too high on average, and Al₂O₃'s and HfO₂'s on silicon 0.9 to 2.3 eV too high. Nine of the alloy channels weren't compared, SiGe among them. The channel's gap, which the barrier for electrons subtracts, is unchecked, as are the density, the permittivity and the bonds.", "properties": {}}, "caveats": ["The potential feels no long-range field, and it sets where the ions near the interface end up, and so the interface's dipole. Melting eight pairs again in r²SCAN moved their mean barriers by up to 0.7 eV, and the standard errors leave that out.", "A stack has a gap if r²SCAN gives it over 0.3 eV at its one k-point. The others are averaged in, and the mean is unsound if they are the majority.", "By our own rule, a cell is partly crystallised if its cations' strongest Bragg peak is over half a perfect crystal's. Glassy ones have 0.15 to 0.4 of it, and some lie between.", "The hybrid's gaps of these glasses can miss those of real films by about 2 eV either way. Silica's is 9.9 eV against a measured 8.9 (Afanas'ev and Stesmans, 2000)."], "caution": "Some of these results are doubtful; see the notes after them.", "percent_of_stacks_with_a_gap": 90.0, "channel_gap_ev": 0.12, "values": {"electron_barrier_ev": 2.427, "hole_barrier_ev": 3.113, "insulator_gap_ev": 5.66, "density_g_cm3": 2.906, "optical_permittivity": 2.899}, "standard_errors_of_sampling": {"electron_barrier_ev": 0.094, "hole_barrier_ev": 0.085, "insulator_gap_ev": 0.04, "density_g_cm3": 0.02, "optical_permittivity": 0.012}, "standard_deviation_between_stacks_ev": 0.238, "with_the_glass_edges_from": {"r2scan": {"electron_barrier_ev": 1.828, "hole_barrier_ev": 1.427}, "hse06": {"electron_barrier_ev": 1.955, "hole_barrier_ev": 2.239}, "dielectric_dependent_pbe0_at_rest": {"electron_barrier_ev": 2.546, "hole_barrier_ev": 3.281}}, "partly_crystallised_but_counted_with_the_rest": {"stacks": "0 of 10", "cells_of_the_glass": "0 of 6"}, "definitions": "The barrier for holes is the channel's valence edge less the insulator's, and that for electrons is the insulator's conduction edge less the channel's. By our own rule, the glass's valence edge passes over one filled level for every 20 anions, which in oxides usually puts it 0.2 to 0.7 eV under the highest, and with nitrogen can put it further. Its conduction edge passes over up to as many empty levels that are spread over fewer than ten atoms.", "notes_on_the_results": {"caveats": ["The channel has next to no gap in this calculation, and any that the real one has would lower the barrier for electrons."]}, "run_times": ["r²SCAN and HSE06 on the channel's crystal in our DFT code (8 atoms): 296 s on 16 vCPUs (Intel Xeon).", "melt, quench and vibrations of the glass with PET-MAD, 6 runs (132 atoms): 2,167 to 2,276 s each on 4 vCPUs (AMD EPYC).", "r²SCAN relaxation of the glass in our DFT code, 6 runs (132 atoms): 111 to 925 s each on 16 vCPUs (AMD EPYC, Intel Xeon).", "levels of the glass in our DFT code, once with HSE06 and twice with dielectric-dependent PBE0, 6 runs (132 atoms): 323 to 548 s each on 16 vCPUs (AMD EPYC).", "melt and quench of the insulator on the channel with PET-MAD, 10 runs (314 atoms): 749 to 1,890 s each on 16 vCPUs (AMD EPYC, Intel Xeon).", "r²SCAN relaxation of the stack in our DFT code, 10 runs (314 atoms): 381 to 1,408 s each on 16 vCPUs (AMD EPYC, Intel Xeon)."]}